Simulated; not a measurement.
{"formula": "ZnCoF4", "space_group": "P2_1/c", "property": "orbital make-up of the electronic states", "method": {"name": "r²SCAN+U (U = 2.3 eV on Co), with Löwdin's projections of the states", "program": "our DFT code", "known_error": "In our tests on eleven compounds of Cr to Ni, VASP's U, which acts on other orbitals than our DFT code's, gave the d states 1 to 9 points more of the valence edge, in one made the lowest empty state another band's, and moved the d states' centre up by up to 0.4 eV and the anion's p down by up to 0.6 in the five where those were compared, while another choice of orbitals often changes a share by 10 to 60% of itself."}, "notes": ["Our DFT code projects the states on free atoms' orbitals, made orthogonal by Löwdin's method, and our own script averages over energy, so counts and shares are approximate.", "A shell's centre is the mean energy of the middle 80% of its filled states, over all its element's atoms, and its marks are the means around their 10% and 90% points. Its count includes its share of the bonds, so a formally empty shell has one too.", "What a shell has below the lowest energy that is counted, as in the 2s bands of N, O and F, is left out, so its count can be short.", "In our tests against measurement (in arXiv:1505.05245 and arXiv:2007.11150), r²SCAN put the d states of Zn and Cd 1.6 to 3.2 eV too high.", "Energies are from the valence-band top, and states are counted down to −12 eV, or −17 for Zn 3d. A shell may have gaps between its marks, so its centre is a mean and needn't be a level. Weight in a distant band can pull a mark far out, and the centre too.", "The U lowers the filled states of the shell that it acts on and raises the empty ones, so these figures depend on its size.", "The shares of the highest filled and the lowest empty state are means over any states that are degenerate with them. Those within 0.3 eV can differ, since a flatter band nearby can outweigh that state.", "The rest of the states lies in shells that aren't named, such as most elements' outer s, or in no orbital, as between the atoms. At the lowest empty state it is so large that the named shells are a poor description. Most metals' empty p shells aren't projected on, so their neighbours' counts and shares take in part of that weight.", "The remaining notes are on the crystal's structure and ground state.", "In our tests on five chlorides and bromides, the gap in r²SCAN with a U was up to 1.5 eV too narrow. We have tested no fluoride, whose gap may be several eV too narrow.", "r²SCAN+U can choose the wrong magnetic order, or give one to a crystal that really has none."], "caution": "The crystal's structure or ground state is in some doubt; see the notes after the results.", "values": {"filled_shells": {"Zn 3d": {"electrons_per_atom": 10.0, "centre_eV": -4.01, "lower_mark_eV": -5.8, "upper_mark_eV": -2.1}, "Co 3d": {"electrons_per_atom": 7.1, "centre_eV": -2.08, "lower_mark_eV": -5.4, "upper_mark_eV": -0.1}, "F 2p": {"electrons_per_atom": 5.8, "centre_eV": -4.07, "lower_mark_eV": -6.1, "upper_mark_eV": -1.9}}, "shares_within_0.3_eV_of_the_valence_band_top_percent": {"Co 3d": 86, "F 2p": 12, "Zn 3d": 1, "the rest": 1}, "shares_within_0.3_eV_of_the_conduction_band_bottom_percent": {"Co 3d": 91, "F 2p": 3, "the rest": 6}, "shares_of_the_highest_filled_state_percent": {"Co 3d": 81, "F 2p": 17, "Zn 3d": 2}, "shares_of_the_lowest_empty_state_percent": {"F 2p": 1, "the rest": 99}}, "structure": {"cell": {"a": 5.661, "b": 4.698, "c": 5.655, "beta": 112.05}, "sites": [["Zn", "2a", 0, 0, 0], ["Co", "2d", 0.5, 0, 0.5], ["F", "4e", 0.1506, 0.197, 0.345], ["F", "4e", 0.3464, 0.6944, 0.6485]], "relaxed_in": "r²SCAN+U (U = 2.3 eV on Co)", "starting_structure": "a calculated one from the Alexandria database"}, "ground_state": {"method": "r²SCAN+U", "program": "our DFT code", "energy_above_hull_meV_per_atom": 0, "magnetic_order": "antiferromagnetic"}, "notes_on_the_results": {"notes": ["The remaining notes are on the crystal's structure and ground state.", "The electrons with a U may settle in several states, and this is the lowest that a search found in this cell."]}, "run_times": {"this_property": ["Our DFT code, r²SCAN+U single point with density of states (24 atoms, 90 k-points, 720-point k-mesh for the density of states, spin-polarised): 2.0 min on 16 vCPUs (AMD EPYC)."]}}